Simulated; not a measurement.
{"formula": "Pa2MgSb2N2", "space_group": "C2/m", "property": "effective masses", "method": {"name": "r²SCAN without spin–orbit coupling or phonons, as the bare bands' conductivity masses, averaged over each edge's carriers at 300 K", "program": "The DFT code and BoltzTraP2 26.3.1", "known_error": "We have no test on f bands, whose masses depend strongly on the functional."}, "notes": ["A carrier's mass is the harmonic mean over directions.", "The distance to the next band is the least at one k-point, among the states within 0.1 eV of the edge.", "In reality an actinide's 5f bands are much changed by spin–orbit coupling and by correlation, which are left out, so the figures for any edge that is made of them are only a rough guide.", "Coordinates of k are in the reciprocal axes of the conventional cell.", "The remaining notes are on the crystal's structure and ground state.", "Few compounds of Pa have been made, so a missing competing phase is likelier than usual.", "The ground state's two gaps alone don't show whether spin–orbit coupling has inverted the bands."], "caution": "Some of these results are doubtful; see the notes after them.", "structure": {"cell": {"a": 11.583, "b": 3.939, "c": 7.416, "beta": 122.72}, "sites": [["Pa", "4i", 0.1946, 0, 0.7683], ["Mg", "2a", 0, 0, 0], ["Sb", "4i", 0.4305, 0, 0.6561], ["N", "4i", 0.2074, 0, 0.08]], "relaxed_in": "r²SCAN", "starting_structure": "a calculated one from the Alexandria database"}, "values": {"electron_mass_mₑ": 2.2, "electron_masses_by_direction_mₑ": {"along b": 1.1, "at 25° from [101]": 2.7, "at 4° from [10−1]": 11}, "electron_density_of_states_mass_mₑ": 5.6, "effective_density_of_conduction_states_at_300_K_per_cm3": 3.3e+20, "conduction_bottom_at": "Γ", "distance_to_the_next_conduction_band_eV": 0.08, "hole_mass_mₑ": 0.59, "hole_masses_by_direction_mₑ": {"at 2° from a": 0.29, "at 2° from the normal to the ab plane": 0.7, "along b": 4.2}, "hole_density_of_states_mass_mₑ": 0.99, "effective_density_of_valence_states_at_300_K_per_cm3": 2.5e+19, "valence_top_at": "Γ", "distance_to_the_next_valence_band_eV": 0.16}, "ground_state": {"method": "r²SCAN", "program": "dft", "energy_above_hull_meV_per_atom": 39, "magnetic_order": "none"}, "notes_on_the_results": {"notes": ["HSE06 puts the conduction bottom near k = (0, 0.45, 0.5), so the electrons' masses may differ from these.", "Spin–orbit coupling may invert these bands, which would make these masses false.", "The remaining notes are on the crystal's structure and ground state.", "In r²SCAN, a gap as narrow as this crystal's is often half the real one, or less."]}, "run_times": {"this_property": ["r²SCAN single point with band energies (7 atoms, 192 k-points, bands at 119 k-points): 22 s on 4 vCPUs (Intel Xeon).", "r²SCAN single point with band energies, 4 runs (7 atoms, 192 k-points): from 11 s to 16 s (both of those: bands at 320 k-points) on 16 vCPUs (Intel Xeon), summing to 51 s.", "BoltzTraP2, band interpolation and Boltzmann transport (7 atoms, 6 bands, 628 irreducible k-points): 19 s on 4 vCPUs (Intel Xeon).", "Together these used 16 vCPU-minutes."]}}